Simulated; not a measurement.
{"formula": "GaSe2", "space_group": "P-1", "property": "one free layer's structure and bands, and the energy to peel it off the crystal", "method": {"name": "r²SCAN+rVV10, with HSE06 for the gap that is marked so", "program": "dft", "known_error": "In our tests its exfoliation energies lay within the wide scatter of measurements for three crystals and 35% under the one measurement for a fourth, the gaps of 11 monolayers were on average a fifth narrower than tunnelling spectra give on a substrate (which itself narrows them), and the ionisation energies of three dichalcogenides were within 0.15 eV of the usual values on a substrate, so that with the narrow gaps their affinities came out 0.4 to 0.6 eV too large, while wide-gap BN's ionisation energy was 1.5 eV too small. Those tests were all without HSE06."}, "notes": ["The layer's values leave out spin–orbit coupling.", "The shortest contact between the crystal's layers is Se–Se.", "The layer was relaxed with about 14 Å of vacuum between its images, keeping its symmetry, and wasn't tested for distortions or unstable vibrations. Its cell is converged to about 0.3% by its stress, with any steps made between relaxations in fixed cells.", "The space group and the ground state are the bulk crystal's, as are the sizes of the errors in the later notes, though their warnings about the method hold for the layer too."], "caution": "Some of these results are doubtful; see the notes after them.", "structure": {"free_layer": {"layer_group_in_its_standard_setting": "p-1", "cell": {"a": 3.819, "b": 7.718, "gamma": 93.89}, "columns": ["element", "x", "y", "height_Å"], "atoms": [["Ga", 0.7796, 0.6661, -0.054], ["Ga", 0.2204, 0.3339, 0.054], ["Se", 0.2701, 0.5857, -1.489], ["Se", 0.1184, 0.0657, -0.991], ["Se", 0.8816, 0.9343, 0.991], ["Se", 0.7299, 0.4143, 1.489]], "relaxed_in": "r²SCAN+rVV10"}, "bulk_crystal": {"cell": {"a": 3.828, "b": 6.306, "c": 7.015, "alpha": 109.19, "beta": 90.65, "gamma": 91.36}, "sites": [["Ga", "2i", 0.2298, 0.3238, 0.3395], ["Se", "2i", 0.1189, 0.1734, -0.0078], ["Se", "2i", 0.2711, 0.7396, 0.4638]], "relaxed_in": "r²SCAN+rVV10", "starting_structure": "a calculated one from the Alexandria database"}}, "values": {"exfoliation_energy_meV_per_Å2": 14.3, "exfoliation_energy_meV_per_atom": 71, "layer_band_gap_eV": 1.11, "layer_gap_is_direct": true, "layer_valence_top_at": "Γ", "layer_conduction_bottom_at": "Γ", "layer_band_gap_hse06_eV": 1.73, "layer_ionisation_energy_eV": 4.92, "layer_electron_affinity_eV": 3.82, "layer_magnetic_order": "none", "layer_thickness_between_outermost_nuclei_Å": 2.98, "layer_strain_when_freed_percent": {"least": -2.2, "greatest": 1.6}, "layer_spacing_in_the_crystal_Å": 5.4, "shortest_contact_between_layers_Å": 3.57}, "ground_state": {"method": "r²SCAN+rVV10", "program": "dft", "energy_above_hull_meV_per_atom": 105, "magnetic_order": "none"}, "notes_on_the_results": {"notes": ["Where the edges lie is less sure than the gap, since other valleys may come close.", "In HSE06, by the DFT code, at the same positions and without spin–orbit coupling, the layer's gap is 1.73 eV, direct or nearly so. The crystal's gap in HSE06 is 1.66 eV.", "The remaining notes are on the crystal's structure and ground state.", "At its size, the gap in r²SCAN+rVV10 is typically 20 to 40% too narrow, by our tests, and can be under half the real one."]}, "run_times": {"this_property": ["r²SCAN+rVV10 single point, 10 runs (6 atoms): from 9 s to 12 s (both of those: 90 k-points) on 4 vCPUs (AMD EPYC), summing to 1.8 min.", "r²SCAN+rVV10 relaxation in a fixed cell, 6 runs (6 atoms, 18 k-points, cell with vacuum): from 7 s to 9 s (both of those: 5 steps) on 16 vCPUs (AMD EPYC), summing to 47 s.", "r²SCAN+rVV10 single point with band energies, 2 runs (6 atoms, 18 k-points, cell with vacuum): 9 s (bands at 43 k-points) and 14 s (bands at 79 k-points) on 16 vCPUs (AMD EPYC).", "HSE06 single point with band energies (6 atoms, 32 k-points, bands at 3 k-points, cell with vacuum): 25 s on 32 vCPUs (AMD EPYC).", "HSE06 single point with band energies (6 atoms, 96 k-points, bands at 4 k-points): 22 s on 16 vCPUs (AMD EPYC).", "Together these used 45 vCPU-minutes."]}}